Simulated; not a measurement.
{"formula": "SmNbO4", "space_group": "I4_1/a", "property": "the electronic and static permittivities, Born charges and optical vibrations at Γ", "method": {"name": "the dielectric response, starting from the crystal as relaxed in BLYP", "program": "our DFT code", "run_in": "BLYP", "as_run": ["Our DFT code calculated the response to a field and the vibrations at Γ by perturbation theory in BLYP, for the relaxed crystal."], "by_quantity": ["birefringence: BLYP, of the electrons alone, at long wavelengths; in size", "refractive index: BLYP, of the electrons alone, at long wavelengths"], "in_general": "Perturbation theory gives the electronic permittivity and, except in most magnets, the Born charges. Where it can't take the ground state's functional, another stands in. Harmonic vibrations give the ions' part. Against measurements, r²SCAN's electronic permittivity was typically 5% off (HSE06's 2%), at worst 31% high or 66% low, and the top frequency 3%. Across 120 crystals, r²SCAN's static permittivity was typically 4% off below 20, and 21% above. Our DFT code gives the electrons' response and force constants. A repeat uses VASP. Our own scripts take slopes where runs give only forces or Berry phases, impose symmetry and sum rules, find the modes, and apply Gonze and Lee's formulas.", "caveats": ["Our PAW files hold the 4f electrons of Sm in the core, as those of a trivalent ion, so its 4f moments and levels are left out unless a method treats that shell by name."]}, "notes": ["Our DFT code calculated the response to a field and the vibrations at Γ by perturbation theory in BLYP, for the relaxed crystal."], "values": {"electronic_permittivity": 4.51, "static_permittivity": 16.7, "refractive_index": 2.124, "birefringence": 0.074, "lowest_optical_vibration_at_Γ_in_cm⁻¹": 105, "highest_vibration_at_Γ_without_the_longitudinal_shift_in_cm⁻¹": 772, "highest_vibration_at_Γ_with_the_longitudinal_shift_in_cm⁻¹": 788}, "structure": {"origin_choice": 2, "cell": {"a": 5.372, "c": 11.537}, "sites": [["Sm", "4a", 0, 0.25, 0.125], ["Nb", "4b", 0, 0.25, 0.625], ["O", "16f", 0.1639, 0.0007, 0.2893]], "relaxed_in": "BLYP", "starting_structure": "a calculated one from the Materials Project"}, "notes_on_the_results": {"notes": ["Electronic permittivity ε∞, with the ions held: 4.62 in the plane of a and b and 4.30 along c, with a mean of 4.51. Well below the gap and above the vibrations, the mean gives a refractive index of 2.124, and the birefringence is 0.074, with the lower index for a field along c.", "Born charges in e, as means over directions: Sm +4.43, Nb +4.98, O −2.35 (principal values −3.87, −1.81 and −1.38).", "Static permittivity, with the ions free and the cell held: 18.3 in the plane of a and b and 13.5 along c, with a mean of 16.7. Of the 12.2 that the ions add to the mean, 3.91 comes from the vibration at 146 cm⁻¹ (kinetic energy 88% O), 2.55 from that at 170 cm⁻¹ (43% Sm, 34% Nb and 23% O) and 1.91 from that at 205 cm⁻¹ (88% O). The lowest vibration that adds 0.1 or more is at 139 cm⁻¹ (48% Nb, 41% Sm and 11% O), and adds 0.32. The polar vibrations' mean frequency, weighted by what each adds and taken over inverse squares, is 186 cm⁻¹.", "Optical vibrations at Γ, without the longitudinal shift, run from 105 to 772 cm⁻¹, and number 33. The lowest one's kinetic energy is 60% Nb, 20% O and 20% Sm, and the highest one's 100% O. With the field that a long polar wave brings, the highest frequency in any direction is 788 cm⁻¹, and that vibration's kinetic energy is 79% O and 20% Nb."]}, "run_times": {"this_calculation": ["Our DFT code, BLYP DFPT Γ-point phonons, permittivity and Born charges with their ground state (12 atoms, 60 k-points, 72-point k-mesh for the field's response in a reduced basis): 3.5 min on 16 vCPUs (Intel Xeon)."]}}